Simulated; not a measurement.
{"formula": "Pt3Si", "space_group": "C2/m", "property": "surface energy and work function", "of": {"face": "(0 0 1)", "termination": "half a plane of Pt, with Pt at 0.56 Å beneath it as cut"}, "method": {"name": "r²SCAN on a slab", "program": "dft", "known_error": "In our r²SCAN tests, work functions were 0.2 eV too low on average and up to 0.7 (37 faces of 16 crystals), and five elements' mean surface energies within 21% of measurement; compounds' are untested."}, "notes": ["The surface stress is rough: in our test on one face of a metal, it went from 0.8 to 1.9 N/m with the mesh and the thickness.", "The cut leaves half of one plane on each side, and a face that ends in a whole plane can have very different values.", "The slab is bare and stoichiometric. A learned potential (PET-OMat) chose its cut and starting positions, from which r²SCAN relaxed it. A reconstruction may have been missed, and no other thickness was tried.", "The values leave out spin–orbit coupling."], "structure": {"cell": {"a": 7.685, "b": 7.859, "c": 5.39, "beta": 132.98}, "sites": [["Pt", "4g", 0, 0.1827, 0], ["Pt", "4h", 0, 0.2741, 0.5], ["Pt", "4i", 0.2848, 0, 0.6418], ["Si", "4i", 0.2879, 0, 0.0794]], "relaxed_in": "r²SCAN", "starting_structure": "a calculated one from the Materials Project", "slab": {"atoms": 24, "thickness_A": 11.8, "surface_cell": {"a": 5.5, "b": 5.5, "gamma": 91.3}}}, "values": {"surface_energy_J_per_m2": 1.82, "work_function_eV": 5.22, "tensile_surface_stress_averaged_over_directions_N_per_m": 2.0, "outer_atoms_move_out_from_slab_middle_A": {"Pt": -0.41}}, "ground_state": {"method": "r²SCAN", "program": "dft", "energy_above_hull_meV_per_atom": 72, "magnetic_order": "none"}, "notes_on_the_results": {"notes": ["The cut breaks 39.7 Pt–Pt (2.78 to 2.92 Å) and 6.6 Pt–Si (2.43 Å) bonds per nm², besides 13.2 Pt–Si (3.05 to 3.14 Å) contacts, for the two new faces together.", "Another cut of this face gives 1.9 J/m², as the mean of its two sides."]}, "run_times": {"this_property": ["The learned potential PET-OMat, first guess at the structure, which DFT may not use (8 atoms): 9 s on 4 vCPUs (Intel Xeon).", "The learned potential PET-OMat, screening and relaxations of candidate slabs, 3 runs (at most 112 atoms): from 50 s (1 face) to 4.1 min (13 faces) on 16 vCPUs (AMD EPYC), summing to 6.0 min.", "r²SCAN relaxation in a fixed cell, 5 runs (24 atoms, 49 k-points, cell with vacuum): from 21 s (5 steps) to 63 s (6 steps) on 16 vCPUs (AMD EPYC), summing to 3.2 min.", "r²SCAN single point, 8 runs: from 13 s (8 atoms, 1,700 k-points) to 50 s (24 atoms, 100 k-points, cell with vacuum) on 16 vCPUs (AMD EPYC), summing to 3.9 min.", "Together these used 3.5 vCPU-hours.", "These runs were for 5 cuts of its faces together."]}}